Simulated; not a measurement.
{"formula": "BaAgPS4", "space_group": "I-4", "property": "electronic permittivity and Born charges", "method": {"name": "HSE06 perturbation theory, with the ions held, on the structure from r²SCAN+rVV10", "program": "dft", "known_error": "In our tests of HSE06 on 19 crystals without moments, the electronic permittivity was typically 2% from the measured one, and at worst 35% too low."}, "notes": ["The indices and the reflectance, at normal incidence, hold well below the gap and above the vibrations, and the polarisability is by Clausius and Mossotti's relation. A single permittivity is a mean over directions, and the single index and the reflectance follow from the mean electronic permittivity. The principal indices are listed lowest first, and the birefringence is their spread.", "Tensors have x along a and y in the plane of a and b, and a Born tensor is that of the atom at its site's listed position, with a row for each direction of the field.", "The remaining notes are on the crystal's structure and ground state.", "r²SCAN+rVV10 puts Cu's and Ag's filled d levels too high, so such a compound's gap is typically 0.6 to 1.1 eV too narrow, and can close."], "caution": "Some of these results are doubtful; see the notes after them.", "structure": {"cell": {"a": 7.211, "c": 7.56}, "sites": [["Ag", "2a", 0, 0, 0], ["Ba", "2b", 0, 0, 0.5], ["P", "2c", 0, 0.5, 0.25], ["S", "8g", 0.1394, 0.295, 0.1162]], "relaxed_in": "r²SCAN+rVV10", "starting_structure": "a calculated one from the Alexandria database"}, "values": {"electronic_permittivity": 4.33, "refractive_index": 2.08, "principal_refractive_indices": [1.945, 2.147, 2.147], "birefringence": 0.202, "reflectance_below_the_gap": 0.123, "electronic_polarisability_Å3_per_formula_unit": 24.7, "electronic_permittivity_tensor": [[4.61, 0, 0], [0, 4.61, 0], [0, 0, 3.78]], "born_charges_e": [{"site": "Ag", "mean": 1.06, "tensor": [[1.25, 0.1, 0], [-0.1, 1.25, 0], [0, 0, 0.66]]}, {"site": "Ba", "mean": 2.67, "tensor": [[2.82, 0.19, 0], [-0.19, 2.82, 0], [0, 0, 2.36]]}, {"site": "P", "mean": 2.73, "tensor": [[3.04, 0.84, 0], [-0.84, 3.04, 0], [0, 0, 2.1]]}, {"site": "S", "mean": -1.61, "tensor": [[-1.79, -0.08, 0.51], [0.48, -1.77, -0.3], [0.59, -0.41, -1.28]]}]}, "ground_state": {"method": "r²SCAN+rVV10", "program": "dft", "energy_above_hull_meV_per_atom": 140, "magnetic_order": "none"}, "notes_on_the_results": {"notes": ["The structure's stability wasn't tested in HSE06. In r²SCAN+rVV10 a vibration at Γ is imaginary, at 44i cm⁻¹."]}, "run_times": {"this_property": ["HSE06 single point (7 atoms, 3×3×3 k-mesh): 9 s on 16 vCPUs (Intel Xeon).", "HSE06 DFPT permittivity and Born charges with their ground state (7 atoms, 3×3×3 k-mesh, further k-points of its own for the field's response): 38 s on 16 vCPUs (Intel Xeon).", "Together these used 13 vCPU-minutes."]}}